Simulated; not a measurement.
{"formula": "ZrIr3B2", "space_group": "P6/mmm", "property": "electric field gradients and quadrupole couplings", "method": {"name": "r²SCAN", "program": "dft", "known_error": "These runs use's own PAW data, which differ from the ground state's."}, "notes": ["The gradients are for atoms at rest. Vzz is the tensor's principal value of largest size. A coupling is the size of eQVzz/h, for the isotope's tabulated quadrupole moment Q (Stone, IAEA, INDC(NDS)-0833, 2021).", "Spin–orbit coupling is left out, which can move the gradients at and beside Ir. In our tests it moved some heavy elements' by next to nothing, and Bi's in Bi₂Se₃ by over half."], "caution": "Some of these results are doubtful; see the notes after them.", "structure": {"cell": {"a": 5.425, "c": 3.041}, "sites": [["Zr", "1a", 0, 0, 0], ["Ir", "3g", 0.5, 0, 0.5], ["B", "2c", "1/3", "2/3", 0]], "relaxed_in": "r²SCAN", "starting_structure": "a calculated one from the Alexandria database"}, "values": {"sites": {"Zr": {"Vzz_1e21_V_per_m2": -4.95, "asymmetry": 0.0, "isotope": "91Zr", "quadrupole_coupling_size_MHz": 21.1, "highest_NQR_line_MHz": 6.32}, "Ir": {"Vzz_1e21_V_per_m2": 11.0, "asymmetry": 0.48, "Vzz_axis": "along c", "isotope": "191Ir", "quadrupole_coupling_size_MHz": 216, "highest_NQR_line_MHz": 112}, "B": {"Vzz_1e21_V_per_m2": -0.34, "asymmetry": 0.0, "isotope": "11B", "quadrupole_coupling_size_MHz": 0.335, "highest_NQR_line_MHz": 0.168}}}, "ground_state": {"method": "r²SCAN", "program": "dft", "energy_above_hull_meV_per_atom": 63, "magnetic_order": "none"}, "notes_on_the_results": {"notes": ["By Löwdin's projections in the DFT code, Ir's d orbitals hold 7.86 electrons, and dxy + dx²−y² − (dxz + dyz)/2 − dz² is +0.03, with z along the axis of Vzz. These counts move charge from anions to cations, so they compare only between sites with like neighbours, and to about 0.03 electron. A positive imbalance makes Vzz more positive, but uneven p orbitals, which aren't counted, often outweigh it.", "The gradient at Ir is less sure than the known error says.", "At Zr and B, a coarser mesh of k-points may change the gradient by up to a quarter, or by 0.04 × 10²¹ V/m² where it is small.", "The remaining notes are on the crystal's structure and ground state.", "Another structure of this formula, one built by analogy in space group R-3m, lies 19 meV per atom below the crystal."]}, "run_times": {"this_property": ["r²SCAN single point with electric field gradients (6 atoms, 6,075 k-points): 33 s on 4 vCPUs (Intel Xeon).", "r²SCAN single point with electric field gradients on a coarser k-mesh as a check (6 atoms, 3,024 k-points): 12 s on 4 vCPUs (Intel Xeon).", "r²SCAN single point (6 atoms, 1,296 k-points): 10 s on 4 vCPUs (AMD EPYC).", "Together these used 3.7 vCPU-minutes."]}}